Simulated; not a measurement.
{"formula": "HfSi2O6", "space_group": "C2/c", "property": "band gap", "method": {"name": "HSE06, without phonons or spin–orbit coupling, but for the values that name the coupling", "program": "dft"}, "notes": ["HSE06's band edges were sought on its k-mesh, at points where the ground state's bands lie at or near their edges, and where its own levels pointed to a narrower gap. So a place that symmetry doesn't fix is usually taken from those bands, and is only rough.", "The change that spin–orbit coupling makes to the gap is from HSE06 made self-consistent with it.", "Coordinates of k are in the reciprocal axes of the conventional cell."], "structure": {"cell": {"a": 9.849, "b": 9.136, "c": 5.369, "beta": 109.33}, "sites": [["Hf", "4e", 0, 0.1151, 0.25], ["Si", "8f", 0.2007, 0.4197, 0.2424], ["O", "8f", 0.1218, 0.0649, 0.6415], ["O", "8f", 0.1444, 0.2534, 0.2117], ["O", "8f", 0.1441, 0.4996, 0.9586]], "relaxed_in": "r²SCAN", "starting_structure": "a calculated one from the Alexandria database"}, "values": {"band_gap_eV": 7.44, "gap_type": "indirect", "valence_top_at": "Γ", "conduction_bottom_at": "near k = (0.37, 0.23, −0.34)", "least_direct_gap_eV": 7.52, "least_direct_gap_at": "Γ", "band_gap_with_spin_orbit_eV": 7.43, "least_direct_gap_with_spin_orbit_eV": 7.52}, "ground_state": {"method": "r²SCAN", "program": "dft", "energy_above_hull_meV_per_atom": 50, "band_gap_eV": 6.21, "band_gap_with_spin_orbit_eV": 6.19, "magnetic_order": "none"}, "notes_on_the_results": {"on_the_method": {"known_error": "In our tests on 19 crystals other than halides to which it gave over 6 eV, HSE06 missed the measured gap, mostly an edge of absorption, by 0.65 eV on average, and was usually too narrow."}}, "run_times": {"this_property": ["HSE06 single point with band energies, 2 runs (18 atoms): 34 s (24 k-points, bands at 3 k-points) and 38 s (18 k-points, bands at 2 k-points) on 16 vCPUs (AMD EPYC).", "HSE06+SOC single point with band energies (18 atoms, 18 k-points, bands at 2 k-points): 3.2 min on 16 vCPUs (AMD EPYC).", "Together these used 71 vCPU-minutes."]}}